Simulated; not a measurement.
{"film": "amorphous In–Ga–Zn oxide (In:Ga:Zn = 2:1:1)", "defect": "one added H", "series": "Added H atoms in amorphous In–Ga–Zn oxide (In:Ga:Zn = 2:1:1), from site to site", "method": "Plane-wave PAW DFT in our DFT code, at the one k-point (¼, ¼, ¼) and at the film's own fixed lattice. r²SCAN found the structures, with the middle of a smooth cutoff at 330 eV in the searches and then at 540 eV. HSE06, DD-PBE0 and HISS are single points at those structures, at 510 eV. DD-PBE0 has 1/ε∞ = 0.267 of exact exchange, by the film's calculated ε∞, and HISS is a double range-separated hybrid. An even number of electrons was relaxed without spin, and then tested for a lower magnetic state in r²SCAN, but in the hybrids only at saddles with a narrow gap. \"HSE06, relaxed\" is no single point, but has each structure converged again in HSE06. At each charge DFT relaxed starting structures about the site, and for a full shell that stayed there a learned potential proposed more. The lowest form at the site was taken, which needn't be the lowest in the cell. Where hops were searched, it then settled, step by step, into any lower minimum that it reaches with its electrons kept, either over less than 0.2 eV or, if that minimum is no hop away, by a way no higher than its lowest hop. Values are for the settled form unless they say otherwise. H was searched throughout one sphere, of radius 3.5 Å about an O, so its forms lie at different places. At +1 it's a hydroxyl. At −1 it was searched as H⁻ on metal, and separately as a hydroxyl beside two electrons that metals trap within 4.2 Å of the H, and a level takes the lower of those in each method unless it says otherwise. That second search mostly began by drawing two metals together as the O between them made way. It had no learned potential, hops or settling, so how fast its form arises is unknown, and charge 0 wasn't started from it. A formation energy has the Fermi level at the conduction edge, counts O from ½O₂ and H from ½H₂ at rest, and has Kumagai and Oba's correction for a charge's images. A level (q/q′) is the Fermi level at which those charges tie. Levels are counted from the same method's conduction edge in the perfect cell, with its atoms at rest, so a negative one is in the gap and a positive one in the band. That edge is at Γ, from a 2×2×2 mesh. Electrons that spread over more than a quarter of the atoms are the band's, and give no value. Atoms' shares and charges, lengths and harmonic wavenumbers are r²SCAN's. A free energy adds the ideal gas and three modes for each atom that comes or goes, and no other change in the film's vibrations or edges. To see whether the glass itself had relaxed, each full shell's form was undone, with any missing O put back in the best of up to 25 holes. A form one hop away wasn't, and may include such a gain. It's the end of one of the lowest few hops, and others may end lower. In, Ga and Zn count as bonded to O within 2.65, 2.35 and 2.5 Å, and to H within 2.45, 2.2 and 2.25. A bond to O is broken or made if it passes that by 0.15 Å on both sides. Coordinates are in Å from the O, the vacant site, the H or the middle of two H.", "film's_making": "The film is modelled by 8 cubic, periodic and stoichiometric cells of 171 atoms, with no surface and no hydrogen of their own. A learned potential cooled each from a melt, at 10 K/ps from 1,900 to 700 K, at no pressure. r²SCAN relaxed the cells to zero pressure, though a cube keeps a shear stress of about 1 GPa, and aged them: it put a vacancy (neutral, and +2) or a proton at each O, or a hydride beside each metal atom, relaxed, undid that and relaxed again, and kept any form that was over 0.04 eV lower with no O–O or metal–metal bond. A wider search can still find lower ones. A sputtered or ALD film isn't made so, and its structure may differ.", "known_errors": "At 34 sites r²SCAN's search was repeated with twice the effort and another seed. Of their 60 forms, 49 kept their energy within 0.05 eV. Seven came out lower, by up to 0.4 eV (about 30% of r²SCAN's gap), and four higher, by up to 0.75. Forms in five compositions were relaxed again in cells eight times as large, in r²SCAN at the lower cutoff and with no new search. Some bare vacancies then gave their electrons to the band, and fell by 0.4 to 1.5 eV (30% of r²SCAN's gap or more), so the small cell can hold forms that a film wouldn't. They were all three neutral ones whose filled level lay within 0.3 eV of the conduction edge, three of 13 from there to 0.7, and seven of nine at +1 within 0.6, but none of 13 deeper forms. With electrons kept at the defect, 39 levels moved by 0.05 eV (root mean square; 4% of that gap), and 81 formation energies by 0.06, but 20 others, in which more than five atoms move over 0.5 Å, by 0.18 (15%). At the same structures, 16 r²SCAN levels differed in VASP by 0.04 eV, and 40 formation energies by 0.07 (root mean squares; 3 and 5% of the gap). From each method's conduction edge, 29 levels lay on average 0.57 eV higher in r²SCAN than in the RPA with G₀W₀'s edge, and 0.40 higher in HSE06 (19 and 14% of G₀W₀'s gap). DD-PBE0's and HISS's differed from the RPA's by 2 and 5% of it (root mean squares), though their gaps are 17% wider. Those tests were made before the hydroxyl was searched at −1. With about twice the starts its energy stayed within 0.05 eV at 17 of 24 sites, fell at six, by up to 0.3 eV (about 25% of r²SCAN's gap), and rose at one, by 0.4. A site then also starts from the whole cell's other minima, which lowered about one in eight, by a median of 0.3 eV and up to 1.2. Others may be missed by as much. In cells eight times as large, 20 forms with two electrons trapped beside one H were relaxed again too. Five of the nine whose filled level lay over r²SCAN's conduction edge or within 0.3 eV of it gave them to the band, but none of 11 deeper ones. With their electrons kept, their levels moved by 0.05 eV (root mean square; 3% of r²SCAN's gap). With the hydroxyl, 13 r²SCAN levels differed in VASP by 0.02 eV (2% of the gap), and 11 lay on average 0.57 eV over the RPA's, HSE06's 0.36 over, DD-PBE0's 0.04 under and HISS's 0.06 over (19, 12, 1 and 2% of G₀W₀'s gap). The correction for images puts its whole charge at the H, which by a model of two point charges lowers its level by about 0.02 eV.", "lab_check": "We found no measured thermodynamic level or formation energy of this defect in an amorphous film, so those and their trends with composition are unchecked. r²SCAN and HSE06 make H a shallow donor in crystalline ZnO, In₂O₃ and β-Ga₂O₃, as H or muonium is observed to be, while DD-PBE0 and HISS put its (+1/−1) level 0.3 eV under β-Ga₂O₃'s conduction edge. In dense amorphous InGaZnO₄ each method makes the lowest H⁺ stabler than the lowest H⁻ up to the conduction edge, in all eight cells, and in HSE06 no neutral atom was stable at any of 58 sites, as measured carriers and muons imply. A hydroxyl beside two trapped electrons, which was searched after that check, is stabler than the cell's lowest H⁺ at the edge in one of them in DD-PBE0 and HISS, and in none in r²SCAN or HSE06. With no bar set, H⁻'s filled level there (at the 50 or so sites where it stood out from the valence band) was on average 27% shallower in HSE06 than a measured state that grows with H but may be OH's, and 3 to 6% deeper in HISS and DD-PBE0. Five of hydrogen's harmonic wavenumbers in crystalline ZnO and In₂O₃ were 5.3% from measured ones in r²SCAN (root mean square, with the stretches' anharmonicity taken out), which just misses our bar of 5%. HSE06's gap of amorphous InGaZnO₄ is 21% under measured ones, and DD-PBE0's and HISS's are 8 to 9% over.", "cell": {"atoms": "In36 Ga18 Zn18 O99", "side_Å": 13.0, "film's_density_g/cm³": 6.1}, "site": "cell 4, site 79, an O that was chosen at random, apart from its cell's others", "cell's_gap_eV": {"r²SCAN": 1.24, "HSE06": 2.34, "DD-PBE0": 3.2, "HISS": 3.27, "HSE06, relaxed": 2.38}, "calculated_static_permittivity_in_the_correction": 13.8, "charges": [{"charge": "+1", "starting_structures": "57, of which 12 went to another place or bonding", "hydrogen_is": "a hydroxyl", "hydrogen": [{"nearest_O_Å": 1.005, "next_O_Å": 1.66, "between_those_O_Å": 2.63, "nearest_O's_metals": "Ga at 1.89 Å (4 O), Zn at 2.04 Å (5 O)", "Bader_charge_e": 0.63}], "from_the_chosen_site_Å": 4.61, "film's_change": {"furthest_move": "Zn by 1.10 Å", "move_over_0.5_Å": "2 Zn and 1 O", "bonds_broken": "3 Zn–O", "bonds_made": "2 Zn–O"}, "atoms_within_3.5_Å_xyz": "H 0.00 0.00 0.00; O -0.37 0.77 0.52; O 0.82 -1.39 -0.39; Zn -0.15 -0.12 2.34; Ga -2.09 1.23 -0.13; O -1.20 -1.85 1.56; O 2.64 0.92 0.21; Zn 2.09 1.23 -1.65; Zn 1.57 2.20 1.27; In 2.66 -1.28 0.69; Zn 0.04 -3.01 0.53; O -3.02 -0.37 -0.43; In 1.07 -2.04 -2.29; O 1.75 -0.85 2.61; O -1.78 2.39 -1.51; O 0.69 1.67 2.91", "H's_wavenumbers_cm⁻¹": [2958, 1180, 1011], "formation_energy_eV": {"r²SCAN": -1.24, "HSE06": -1.12, "DD-PBE0": -0.75, "HISS": -0.76}, "of_which_the_images'_correction_in_r²SCAN_eV": 0.09, "a_lower_form_one_hop_away": {"hop": "the proton moves to another O", "barrier_in_r²SCAN_eV": 1.14, "formation_energy_eV": {"r²SCAN": -1.32, "HSE06": -1.12, "DD-PBE0": -0.76, "HISS": -0.73, "HSE06, relaxed": -1.06}}}, {"charge": "0", "searched_without": "any start from the hydroxyl beside trapped electrons, which with one electron may be a form too, and the lowest", "starting_structures": "2, of which 2 gave electrons to the conduction band", "no_form": "r²SCAN found none here, and the hybrids weren't tried."}, {"charge": "−1", "searched_as": "H⁻ on metal", "starting_structures": "45, of which 10 went to another place or bonding and 8 gave electrons to the conduction band", "hydrogen_is": "H on metal", "hydrogen": [{"nearest_O_Å": 2.591, "its_metals": "Ga at 1.57 Å (3 O)", "Bader_charge_e": -0.41}], "from_the_chosen_site_Å": 5.49, "film's_change": {"furthest_move": "O by 1.25 Å", "move_over_0.5_Å": "1 O", "bonds_broken": "1 Ga–O", "bonds_made": "1 In–O and 1 Zn–O"}, "atoms_within_3.5_Å_xyz": "H 0.00 0.00 0.00; Ga -0.70 -1.37 -0.30; Zn 0.48 1.78 -1.54; O 0.55 -0.66 2.45; In 2.30 -0.16 1.41; O -0.21 -1.79 -2.04; O 0.52 2.88 0.00; O -2.64 -1.24 -0.41; O 1.87 0.71 -2.32; O -2.75 1.37 -0.31; O -0.85 1.00 -2.82; O -0.90 -2.95 0.60; O 2.20 -2.23 0.85; In -1.58 2.79 0.55; In -2.60 0.14 -2.10", "H's_wavenumbers_cm⁻¹": [1818, 687, 585], "formation_energy_eV": {"r²SCAN": 1.23, "HSE06": 1.09, "DD-PBE0": 0.7, "HISS": 0.62, "HSE06, relaxed": 1.05}, "of_which_the_images'_correction_in_r²SCAN_eV": 0.11, "to_add_for_a_free_energy_eV": {"for its H, against 0.05 bar of H₂": {"100 °C": 0.3, "250 °C": 0.42}}}, {"charge": "−1", "searched_as": "a hydroxyl beside two trapped electrons", "starting_structures": "102, of which 57 gave electrons to the conduction band, 9 went to another place or bonding and 1 trapped their charge elsewhere in the film", "hydrogen_is": "a hydroxyl", "hydrogen": [{"nearest_O_Å": 0.98, "next_O_Å": 1.88, "between_those_O_Å": 2.8, "nearest_O's_metals": "Ga at 2.06 Å (5 O), In at 2.12 Å (5 O), Zn at 2.21 Å (4 O)", "Bader_charge_e": 0.59}], "trapped_electrons": {"of_the_highest_filled_level": "In with 3 O has 22% (and gains 0.73 e), Zn with 4 O has 17% (and gains 0.31 e)", "closest_of_those_metals": "In–Zn at 2.63 Å, against 3.14 in the perfect film"}, "from_the_chosen_site_Å": 2.81, "film's_change": {"furthest_move": "O by 2.13 Å", "move_over_0.5_Å": "2 O, 3 Zn and 1 In", "bonds_broken": "2 In–O and 3 Zn–O", "bonds_made": "1 In–O, 1 Ga–O and 2 Zn–O"}, "atoms_within_3.5_Å_xyz": "H 0.00 0.00 0.00; O -0.54 0.81 -0.02; O 0.77 -1.53 0.76; O -1.10 -1.23 -1.79; In -0.38 1.52 1.97; Zn -2.41 -0.05 -0.85; Ga 0.41 2.28 -1.12; In 0.86 -2.08 -1.28; O 0.74 0.93 -2.36; O 2.89 -0.43 -0.47; In -0.81 -2.09 1.99; O 1.55 0.98 2.45; In 2.61 -0.72 1.72; O -1.23 -0.11 2.99; O 0.08 3.19 0.66; Zn -0.64 0.04 -3.39", "H's_wavenumbers_cm⁻¹": [3440, 928, 894], "trapped_electrons'_Kohn–Sham_level_eV": {"r²SCAN": -0.02, "HSE06": -0.52, "DD-PBE0": -1.27, "HISS": -0.96, "HSE06, relaxed": -0.62}, "formation_energy_eV": {"r²SCAN": 1.29, "HSE06": 1.08, "DD-PBE0": 0.72, "HISS": 0.79, "HSE06, relaxed": 1.04}, "of_which_the_images'_correction_in_r²SCAN_eV": 0.11, "relaxed_at_+1,_in_r²SCAN_at_the_lower_cutoff": {"over_the_form_given_at_+1_eV": 1.18, "film's_furthest_atom_from_its_first_place_Å": 1.52}}], "level_(+1/−1)_from_the_conduction_edge_eV": {"r²SCAN": 1.23, "HSE06": 1.1, "DD-PBE0": 0.73, "HISS": 0.69}, "that_level_with_each_form_at_−1_eV": {"searched as H⁻ on metal": {"r²SCAN": 1.23, "HSE06": 1.1, "DD-PBE0": 0.73, "HISS": 0.69}, "searched as a hydroxyl beside two trapped electrons": {"r²SCAN": 1.26, "HSE06": 1.1, "DD-PBE0": 0.74, "HISS": 0.78}}, "that_level_with_the_lower_forms_one_hop_away_eV": {"r²SCAN": 1.27, "HSE06": 1.1, "DD-PBE0": 0.73, "HISS": 0.68, "HSE06, relaxed": 1.05}, "stable_charge_at_the_conduction_edge,_before_any_hop": {"r²SCAN": "+1", "HSE06": "+1", "DD-PBE0": "+1", "HISS": "+1"}, "those_methods_agree_on_it": true, "notes": ["At charge +1, relaxing in HSE06 led to another structure, with a move of 0.6 Å, so that has no value.", "At charge +1, it settled outside the places or the bonding that were searched, and the values are for where it went.", "In the first form at −1, it settled outside the places or the bonding that were searched, and the values are for where it went.", "In the second form at −1, in r²SCAN, the highest filled level lies over the conduction edge or within 0.3 eV of it, so in a larger cell the band may take its electrons.", "In the second form at −1, the film doesn't go back once the defect is undone, but in r²SCAN stays 0.14 eV over where it began."], "note_on_the_runs": "A run of rough relaxations has up to four, with the time of all and the steps of the longest.", "run_times": ["rough r²SCAN relaxations of a search, in our DFT code, 34 runs (171 to 172 atoms): 51 to 677 s each on 8 vCPUs (AMD EPYC, Intel Xeon).", "relaxations with a learned potential, and not DFT, 2 runs (172 atoms): 7 s each on one shared H100.", "r²SCAN relaxation and single point, in our DFT code, 4 runs (171 to 172 atoms): 223 to 760 s each on 8 vCPUs (AMD EPYC, Intel Xeon).", "single points in HSE06, DD-PBE0, HISS, with the search for lower states, in our DFT code, 3 runs (171 to 172 atoms): 39 to 47 s each on one H200.", "HSE06 relaxation and single point, in our DFT code, 3 runs (171 to 172 atoms): 25 to 32 s each on one H200.", "r²SCAN force constants by finite differences, in our DFT code, 3 runs (172 atoms): 280 to 458 s each on 8 vCPUs (AMD EPYC).", "the molecule H₂ in each method, in our DFT code (2 atoms): 179 s on 8 vCPUs (AMD EPYC).", "rough r²SCAN relaxations of a search, in our DFT code, 28 runs (171 to 172 atoms): 233 to 3,271 s each on 4 vCPUs (AMD EPYC, Intel Xeon).", "single points in HSE06, DD-PBE0, HISS, with the search for lower states, in our DFT code (172 atoms): 43 s on one H100.", "HSE06 relaxation and single point, in our DFT code (172 atoms): 25 s on one H100.", "r²SCAN relaxation and single point, in our DFT code (171 atoms): 14 s on one H200.", "single points in r²SCAN, HSE06, DD-PBE0, HISS, with the search for lower states, in our DFT code (171 atoms): 123 s on one H200.", "single points in HSE06, with the search for lower states, in our DFT code (171 atoms): 37 s on one H200."]}